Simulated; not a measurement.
{"formula": "KAg2HfF8", "space_group": "P-1", "property": "relaxed structure and formation energy", "method": {"name": "r²SCAN", "program": "dft", "known_error": "On oxides and halides in our tests, it missed measured formation enthalpies by 0.07 eV per atom and volumes by 1% on average. Its competing phases and elements may have used any of our builds. Put on one zero, their energies agreed within 0.13 meV per atom in nine of ten, but about one magnetic run in fifty ended in another state."}, "notes": ["The values with spin–orbit coupling rest on a further run, with no atom moved and the spins started along c. All the others leave it out.", "The hull is built from a list of measured and predicted phases of these elements, in the same method. Most of those were relaxed by a learned potential and then loosely by DFT, which in a few left the potential's cell as it was.", "In our tests the cohesive energies of 22 transition metals missed by 0.4 eV per atom on average, and a compound carries its elements' errors in proportion.", "A label such as F1 counts that element's sites, in the structure's order.", "The formation energy is relative to bcc K, fcc Ag, hcp Hf and F₂ molecules.", "Our list of phases has no other structure of this formula, so none was compared.", "Its gap is called direct or indirect in the zone of the magnetic cell, which is twice as large as the crystal's primitive cell and folds its bands.", "r²SCAN can choose the wrong magnetic order, or give one to a crystal that really has none."], "caution": "Some of these results are doubtful; see the notes after them.", "values": {"formation_energy_eV_per_atom": -2.704, "energy_above_hull_meV_per_atom": 77, "cohesive_energy_eV_per_atom": 4.37, "band_gap_eV": 0.56, "gap_is_direct": true, "least_direct_gap_eV": 0.56, "density_g_per_cm3": 5.09, "volume_Å3_per_atom": 15.91, "magnetic_order": "antiferromagnetic", "kind_of_order_is_decided_in_this_method": false, "net_moment_μB_per_formula_unit": 0.0, "formation_energy_with_spin_orbit_eV_per_atom": -2.703, "band_gap_with_spin_orbit_eV": 0.55, "dimensions_of_bonding": 3, "is_polar": false, "nearest_neighbours_Å": {"Hf–F": 2.0, "Ag–F": 2.16, "K–F": 2.61}, "neighbours": {"K": "8 F at 2.61 to 2.91 Å", "Ag": "6 F at 2.16 to 2.73 Å [1 more F at 3.05 Å]", "Hf": "6 F (4 at 2.00 and 2 at 2.03 Å) [HfF₆ octahedron, angles 85 to 95°]", "F1 and F2": "1 Hf at 2.00 Å, 1 Ag at 2.35 to 2.53 Å and 1 K at 2.68 to 2.71 Å", "F3": "1 Hf at 2.03 Å and 2 Ag at 2.31 and 2.73 Å", "F4": "2 Ag at 2.16 and 2.22 Å (110° apart) and 2 K at 2.61 and 2.91 Å"}, "shortest_distances_of_other_pairs_Å": {"Ag–Ag": 3.58, "Ag–Hf": 3.73, "K–Hf": 3.77, "K–Ag": 3.89}, "lowest_mixture_of_other_formulas": [{"formula": "KHfF5", "space_group": "P-1", "share_of_atoms": 0.583, "formation_energy_eV_per_atom": -3.863, "structure_is_by_analogy": true}, {"formula": "Ag3F4", "space_group": "I-42d", "share_of_atoms": 0.292, "formation_energy_eV_per_atom": -1.241, "structure_is_by_analogy": true}, {"formula": "AgF2", "space_group": "Pbca", "share_of_atoms": 0.125, "formation_energy_eV_per_atom": -1.328, "structure_is_from": "the Materials Project"}], "energy_above_that_mixture_meV_per_atom": 77}, "structure": {"cell": {"a": 4.739, "b": 5.372, "c": 7.545, "alpha": 94.5, "beta": 91.74, "gamma": 93.69}, "sites": [["K", "1a", 0, 0, 0], ["Ag", "2i", 0.4637, 0.4926, 0.763], ["Hf", "1b", 0, 0, 0.5], ["F", "2i", 0.1242, 0.7737, 0.2988], ["F", "2i", 0.1545, 0.7951, 0.6856], ["F", "2i", 0.3519, 0.2365, 0.5069], ["F", "2i", 0.4821, 0.2644, -0.0047]], "relaxed_in": "r²SCAN", "before_relaxation": {"source": "a calculated one from the Alexandria database", "space_group": "P-1", "cell": {"a": 5.002, "b": 5.489, "c": 7.548, "alpha": 92.16, "beta": 90.53, "gamma": 93.37}, "sites": [["K", "1a", 0, 0, 0], ["Ag", "2i", 0.4758, 0.4938, 0.7592], ["Hf", "1b", 0, 0, 0.5], ["F", "2i", 0.1603, 0.8044, 0.3037], ["F", "2i", 0.1649, 0.805, 0.6868], ["F", "2i", 0.3159, 0.254, 0.5095], ["F", "2i", 0.434, 0.2724, 0.0044]]}}, "notes_on_the_results": {"notes": ["DFT reaches this structure both by itself and after a learned potential has taken the relaxation's first steps. No distortion of lower symmetry was looked for, except any that an order of spins or orbitals brings, so the crystal may be unstable against one.", "Through its 6 F, Ag shares edges with 2 Ag, and corners with 4 Hf. Through its 6 F, Hf shares corners with 8 Ag. That count leaves out K.", "The magnetic order is undecided, since the lowest states are too close to rank with confidence.", "The gap depends on the order: in r²SCAN and on the same k-points, another state, with a net moment of 1.0 μB per formula unit, has a gap that is 0.22 eV narrower.", "Where a spin is spread over several atoms, as here, the gap in r²SCAN was typically about half of HSE06's in our tests."]}, "run_times": {"relaxation_and_ground_state": ["The learned potential PET-MAD, first guess at the structure, which DFT may not use (12 atoms): 17 s on 4 vCPUs (Intel Xeon).", "r²SCAN single point, 3 runs (12 atoms): from 12 s (96 k-points, light settings) to 16 s (48 k-points, spin-polarised) on 4 vCPUs (Intel Xeon), summing to 44 s.", "r²SCAN single point, 28 runs (spin-polarised): from 9 s (12 atoms, 120 k-points, light settings) to 76 s (48 atoms, 32 k-points, light settings) on 16 vCPUs, summing to 10 min.", "r²SCAN relaxation, 2 runs (12 atoms, spin-polarised): 17 s (96 k-points, 6 steps) and 20 s (48 k-points, 7 steps) on 16 vCPUs (Intel Xeon).", "r²SCAN single point with band energies, 4 runs (24 atoms, spin-polarised): from 12 s (36 k-points, bands at 13 k-points) to 2.1 min (108 k-points, bands at 200 k-points) on 16 vCPUs (Intel Xeon), summing to 3.6 min.", "r²SCAN+SOC single point with band energies (24 atoms, 36 k-points, bands at 13 k-points): 48 s on 16 vCPUs (Intel Xeon).", "Together these used 4.0 vCPU-hours."]}}